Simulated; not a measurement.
{"formula": "RbNpSn2Br8", "space_group": "P2/m", "property": "effective masses", "method": {"name": "r²SCAN+rVV10 without spin–orbit coupling or phonons, as the bare bands' conductivity masses, averaged over each edge's carriers at 300 K", "program": "The DFT code and BoltzTraP2 26.3.1"}, "notes": ["A carrier's mass is the harmonic mean over directions.", "The distance to the next band is the least at one k-point, among the states within 0.1 eV of the edge.", "A density-of-states mass is that of one band with both spins which would hold as many carriers.", "The moments are held in their order, which a real crystal may have lost at 300 K. Another order, even of nearly the same energy, can halve or double a heavy mass.", "Values are capped at 50 mₑ. A heavier mass is only rough, and the interpolation's noise can make it far too light.", "In reality an actinide's 5f bands are much changed by spin–orbit coupling and by correlation, which are left out, so the figures for any edge that is made of them are only a rough guide.", "Coordinates of k are in the reciprocal axes of the conventional cell.", "The remaining notes are on the crystal's structure and ground state.", "A partly filled 5f shell has several states in r²SCAN, and a calculation can end in one that is up to 0.1 eV per atom above the lowest, with another gap and another ranking of the magnetic orders.", "The ground state's moments on neptunium are the spins alone, without the orbital moments that spin–orbit coupling brings. The real moments on neptunium, and their order, may be quite different, or they may vanish.", "r²SCAN puts the filled 5f levels of neptunium too high and the empty ones too low, so the real gap may be much wider than r²SCAN's, as it was by 1.5 to 2 eV in our tests of three dioxides.", "With spin–orbit coupling a gap in r²SCAN+rVV10 is usually too narrow, so it needn't be nearer the real one than the gap without.", "r²SCAN+rVV10 can choose the wrong magnetic order, or give one to a crystal that really has none."], "caution": "Some of these results are doubtful; see the notes after them.", "structure": {"cell": {"a": 6.897, "b": 9.077, "c": 7.045, "beta": 91.06}, "sites": [["Rb", "1a", 0, 0, 0], ["Np", "1b", 0, 0.5, 0], ["Sn", "2l", 0.5, 0.2467, 0.5], ["Br", "2m", 0.2623, 0, 0.6105], ["Br", "2n", 0.2345, 0.5, 0.6599], ["Br", "4o", 0.265, 0.2794, 0.1456]], "relaxed_in": "r²SCAN+rVV10", "starting_structure": "a calculated one from the Alexandria database"}, "values": {"electron_mass_mₑ": 2.2, "electron_masses_by_direction_mₑ": {"along b": 1.0, "at 20° from c": 3.7, "at 20° from the normal to the bc plane": 12}, "electron_density_of_states_mass_mₑ": 2.5, "effective_density_of_conduction_states_at_300_K_per_cm3": 9.9e+19, "conduction_bottom_at": "near k = (0.29, 0, −0.06)", "distance_to_the_next_conduction_band_of_its_spin_eV": 0.01, "distance_to_the_conduction_bottom_of_the_other_spin_eV": 0.04, "hole_mass_mₑ": 6.7, "hole_masses_by_direction_mₑ": {"at 15° from [101]": 2.7, "at 16° from [10−1]": 18, "along b": "over 50"}, "hole_density_of_states_mass_mₑ": 3.7, "effective_density_of_valence_states_at_300_K_per_cm3": 1.8e+20, "valence_top_at": "zone-boundary point k = (0.5, 0.5, 0)", "distance_to_the_next_valence_band_of_its_spin_eV": 0.04, "distance_to_the_valence_top_of_the_other_spin_eV": 0.91}, "ground_state": {"method": "r²SCAN+rVV10", "program": "dft", "energy_above_hull_meV_per_atom": 97, "magnetic_order": "ferromagnetic", "kind_of_order_is_decided_in_this_method": false}, "notes_on_the_results": {"notes": ["Holes, whose edge lies at the zone-boundary point k = (0.5, 0.5, 0): 2.69 mₑ at 15° from [101], 18.0 at 16° from [10−1] and 55 along b, with a harmonic mean of 6.73. Their density-of-states mass, that of one band with both spins which would hold as many carriers as all their valleys do, is 3.75 mₑ. At the edge's own wavevector, the next band of its spin lies 0.19 eV lower. Among the states within 0.1 eV of the edge, that vertical distance falls to about 0.04 eV. The other spin's edge lies about 0.91 eV lower.", "HSE06 puts the conduction bottom at zone-boundary point k = (0.5, 0, 0), so the electrons' masses may differ from these.", "The remaining notes are on the crystal's structure and ground state.", "The magnetic order is undecided, since the lowest states are too close to rank with confidence.", "The gap depends on the order: in r²SCAN+rVV10 and on the same k-points, another state, with opposed spins and no net moment, has a gap that is 0.08 eV wider."], "on_the_method": {"known_error": "We have no test on magnets or on bands as narrow as its holes', whose masses depend strongly on the functional, and whose real carriers often hop as small polarons."}}, "run_times": {"this_property": ["r²SCAN+rVV10 single point with band energies, 7 runs (12 atoms, 96 k-points, spin-polarised): from 93 s (bands at 40 k-points) to 3.4 min (bands at 258 k-points) on 16 vCPUs (Intel Xeon), summing to 19 min.", "BoltzTraP2, band interpolation and Boltzmann transport (12 atoms, 10 bands, 667 irreducible k-points): 17 s on 4 vCPUs (AMD EPYC).", "Together these used 5.2 vCPU-hours."]}}